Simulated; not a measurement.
{"film": "amorphous In–Zn oxide (In:Zn = 5:1)", "defect": "an oxygen vacancy", "series": "Oxygen vacancies in amorphous In–Zn oxide (In:Zn = 5:1), from site to site", "method": "Plane-wave PAW DFT in our DFT code, at the one k-point (¼, ¼, ¼) and at the film's own fixed lattice. r²SCAN found the structures, with the middle of a smooth cutoff at 330 eV in the searches and then at 540 eV. HSE06, DD-PBE0 and HISS are single points at those structures, at 510 eV. DD-PBE0 has 1/ε∞ = 0.244 of exact exchange, by the film's calculated ε∞, and HISS is a double range-separated hybrid. An even number of electrons was relaxed without spin, and then tested for a lower magnetic state in r²SCAN, but in the hybrids only at saddles with a narrow gap. \"HSE06, relaxed\" is no single point, but has each structure converged again in HSE06. At each charge DFT relaxed starting structures about the site, and for a full shell that stayed there a learned potential proposed more. The lowest form at the site was taken, which needn't be the lowest in the cell. Where hops were searched, it then settled, step by step, into any lower minimum that it reaches with its electrons kept, either over less than 0.2 eV or, if that minimum is no hop away, by a way no higher than its lowest hop. Values are for the settled form unless they say otherwise. A vacancy lies at that O site of the perfect film which is left over when all O are matched to those by the least movement, so it can move while trapped electrons stay on some of the same metals. An ionised one often settles at another site, and its main level then includes that move. Annealing, which wasn't done, would let an ionised one find lower sites and the glass close up further about it, and so raise its levels. A formation energy has the Fermi level at the conduction edge, counts O from ½O₂ and H from ½H₂ at rest, and has Kumagai and Oba's correction for a charge's images. A level (q/q′) is the Fermi level at which those charges tie. Levels are counted from the same method's conduction edge in the perfect cell, with its atoms at rest, so a negative one is in the gap and a positive one in the band. That edge is at Γ, from a 2×2×2 mesh. Electrons that spread over more than a quarter of the atoms are the band's, and give no value. Atoms' shares and charges, lengths and harmonic wavenumbers are r²SCAN's. A free energy adds the ideal gas and three modes for each atom that comes or goes, and no other change in the film's vibrations or edges. To see whether the glass itself had relaxed, each full shell's form was undone, with any missing O put back in the best of up to 25 holes. A form one hop away wasn't, and may include such a gain. It's the end of one of the lowest few hops, and others may end lower. In, Ga and Zn count as bonded to O within 2.65, 2.35 and 2.5 Å, and to H within 2.45, 2.2 and 2.25. A bond to O is broken or made if it passes that by 0.15 Å on both sides. Coordinates are in Å from the O, the vacant site, the H or the middle of two H.", "film's_making": "The film is modelled by 7 cubic, periodic and stoichiometric cells of 174 atoms, with no surface and no hydrogen of their own. A learned potential cooled each from a melt, at 30 K/ps from 1,900 to 700 K, at no pressure. Most compositions were cooled more slowly, but those like this one then tend to crystallise. 1 more of this film's cells was dropped for beginning to crystallise. r²SCAN relaxed the cells to zero pressure, though a cube keeps a shear stress of about 1 GPa, and aged them: it put a vacancy (neutral, and +2) or a proton at each O, or a hydride beside each metal atom, relaxed, undid that and relaxed again, and kept any form that was over 0.04 eV lower with no O–O or metal–metal bond. A wider search can still find lower ones. A sputtered or ALD film isn't made so, and its structure may differ.", "known_errors": "At 34 sites r²SCAN's search was repeated with twice the effort and another seed. Of their 60 forms, 49 kept their energy within 0.05 eV. Seven came out lower, by up to 0.4 eV (about 30% of r²SCAN's gap), and four higher, by up to 0.75. Forms in five compositions were relaxed again in cells eight times as large, in r²SCAN at the lower cutoff and with no new search. Some bare vacancies then gave their electrons to the band, and fell by 0.4 to 1.5 eV (30% of r²SCAN's gap or more), so the small cell can hold forms that a film wouldn't. They were all three neutral ones whose filled level lay within 0.3 eV of the conduction edge, three of 13 from there to 0.7, and seven of nine at +1 within 0.6, but none of 13 deeper forms. With electrons kept at the defect, 39 levels moved by 0.05 eV (root mean square; 4% of that gap), and 81 formation energies by 0.06, but 20 others, in which more than five atoms move over 0.5 Å, by 0.18 (15%). At the same structures, 16 r²SCAN levels differed in VASP by 0.04 eV, and 40 formation energies by 0.07 (root mean squares; 3 and 5% of the gap). From each method's conduction edge, 29 levels lay on average 0.57 eV higher in r²SCAN than in the RPA with G₀W₀'s edge, and 0.40 higher in HSE06 (19 and 14% of G₀W₀'s gap). DD-PBE0's and HISS's differed from the RPA's by 2 and 5% of it (root mean squares), though their gaps are 17% wider. Where the ionised vacancy barely stays at its site, how far it settles depends on the search. ", "lab_check": "We found no measured thermodynamic level or formation energy of this defect in an amorphous film, so those and their trends with composition are unchecked. In crystalline ZnO, each method makes the vacancy deep, with no stable +1 charge, as is observed. Its filled level's depth there was 32% (1.0 eV) less than its absorption peak's energy in HSE06, which misses our bar of 0.8 eV, and 9 to 11% less in DD-PBE0 and HISS. With no bar set, 53 neutral vacancies' filled levels in amorphous InGaZnO₄ were compared with the mean optical depths of states in two sorts of transistor, which were put down to vacancies only by comparison with DFT. On average HSE06's were 17 and 31% too shallow, DD-PBE0's 36 and 13% too deep, and HISS's within 15%. HSE06's gap of amorphous InGaZnO₄ is 21% under measured ones, and DD-PBE0's and HISS's are 8 to 9% over.", "cell": {"atoms": "In60 Zn12 O102", "side_Å": 13.24, "film's_density_g/cm³": 6.63}, "site": "cell 6, site 100 (In2Zn), an O that was chosen at random, apart from its cell's others", "that_O_in_the_perfect_film": {"its_metals_(and_how_many_O_each_has)": "Zn at 1.90 Å (4 O), In at 2.09 Å (6 O), In at 2.22 Å (6 O)", "Bader_charge_e": -1.28, "electron's_potential_energy_over_the_mean_at_O_eV": 0.73, "atoms_within_3.5_Å_xyz": "O 0.00 0.00 0.00; Zn 0.01 -0.95 -1.65; In 1.67 1.24 -0.14; In -2.21 0.14 0.05; Zn -0.69 1.32 2.08; O -1.84 -0.05 -2.11; O 1.11 1.94 1.83; O 0.30 2.93 -0.66; O -2.06 -0.14 2.23; O 2.77 -0.35 1.39; O -2.17 2.09 0.85; O 0.02 -2.57 1.84; O -2.59 -1.93 -0.10; O 2.55 -1.77 -0.92; O -0.10 -2.91 -1.60; In 2.04 -2.32 1.32; O 1.04 -0.32 -3.25"}, "cell's_gap_eV": {"r²SCAN": 1.03, "HSE06": 2.03, "DD-PBE0": 2.66, "HISS": 2.93, "HSE06, relaxed": 2.12}, "calculated_static_permittivity_in_the_correction": 15.4, "charges": [{"charge": "+2", "starting_structures": "28", "film's_change": {"furthest_move": "O by 1.50 Å", "move_over_0.5_Å": "8 O, 1 Zn and 1 In", "bonds_broken": "8 In–O and 2 Zn–O", "bonds_made": "5 In–O and 3 Zn–O"}, "atoms_within_3.5_Å_xyz": "Zn 0.00 -0.76 -1.96; O 1.73 -0.54 -1.16; In 2.02 1.37 -0.34; In -2.52 0.22 0.14; O -1.71 0.16 -1.90; O -0.01 -2.25 1.30; Zn -0.58 1.11 2.27; O 1.16 1.68 1.62; O 0.44 2.77 -0.74; O -2.06 -0.28 2.17; O -2.02 2.07 0.95; O -0.24 -2.71 -1.86; O 2.98 -0.56 1.29; O -2.78 -1.82 -0.43; In 2.03 -2.37 1.31", "formation_energy_eV": {"r²SCAN": 1.44, "HSE06": 1.44, "DD-PBE0": 2.01, "HISS": 2.37, "HSE06, relaxed": 1.5}, "of_which_the_images'_correction_in_r²SCAN_eV": 0.28}, {"charge": "+1", "starting_structures": "6, of which 5 gave electrons to the conduction band", "trapped_electrons": {"of_the_highest_filled_level": "In with 4 O has 15% (and gains 0.45 e), Zn with 3 O has 12% (and gains 0.20 e), In with 4 O has 5% (and gains 0.16 e)", "closest_of_those_metals": "In–Zn at 2.77 Å, against 5.29 in the perfect film"}, "film's_change": {"furthest_move": "In by 3.55 Å", "move_over_0.5_Å": "3 In, 5 O and 1 Zn", "bonds_broken": "9 In–O", "bonds_made": "9 In–O"}, "trapped_electrons'_Kohn–Sham_level_eV": {"r²SCAN": -0.34, "HSE06": -0.82, "DD-PBE0": -1.42, "HISS": -1.37, "HSE06, relaxed": -0.89}, "formation_energy_eV": {"r²SCAN": 5.34, "HSE06": 5.37, "DD-PBE0": 5.67, "HISS": 6.4, "HSE06, relaxed": 5.39}, "of_which_the_images'_correction_in_r²SCAN_eV": 0.11}, {"charge": "0", "starting_structures": "73, of which 55 gave electrons to the conduction band and 2 went to another place or bonding", "trapped_electrons": {"of_the_highest_filled_level": "In with 4 O has 19% (and gains 0.61 e), Zn with 3 O has 17% (and gains 0.34 e)", "closest_of_those_metals": "In–Zn at 2.73 Å, against 3.14 in the perfect film"}, "film's_change": {"furthest_move": "In by 1.22 Å", "move_over_0.5_Å": "1 In and 4 O", "bonds_broken": "4 In–O and 1 Zn–O", "bonds_made": "4 In–O"}, "atoms_within_3.5_Å_xyz": "Zn 0.17 -0.71 -1.55; In 1.58 1.27 -0.32; In -2.53 0.16 0.10; O -1.73 0.05 -1.92; O 1.86 -0.64 1.86; Zn -0.77 1.54 2.09; O 1.05 1.94 1.73; O -1.86 -0.27 2.15; In -0.12 -1.22 2.75; O 0.12 2.96 -0.66; O 0.25 -2.80 1.40; O -0.02 -2.73 -1.64; O -2.26 2.07 0.89; O -2.72 -1.91 -0.26; O 2.85 -1.74 -0.88; O 1.14 -0.34 -3.26", "trapped_electrons'_Kohn–Sham_level_eV": {"r²SCAN": -0.07, "HSE06": -0.46, "DD-PBE0": -1.04, "HISS": -0.81, "HSE06, relaxed": -0.76}, "formation_energy_eV": {"r²SCAN": 4.49, "HSE06": 4.44, "DD-PBE0": 4.45, "HISS": 5.16, "HSE06, relaxed": 4.41}}], "level_(+2/0)_from_the_conduction_edge_eV": {"r²SCAN": 1.52, "HSE06": 1.5, "DD-PBE0": 1.22, "HISS": 1.39, "HSE06, relaxed": 1.46}, "stable_charge_at_the_conduction_edge,_before_any_hop": {"r²SCAN": "+2", "HSE06": "+2", "DD-PBE0": "+2", "HISS": "+2", "HSE06, relaxed": "+2"}, "those_methods_agree_on_it": true, "notes": ["At charge +1, in r²SCAN, the highest filled level lies over the conduction edge or within 0.6 eV of it, so in a larger cell the band may take its electrons.", "At charge +1, the program warns of unconfirmed_state in relaxed HSE06.", "At charge +1, the form given is a separate and much higher structure, and not the lowest charge's form with one electron fewer, so no level is taken from it.", "At charge 0, in r²SCAN, the highest filled level lies over the conduction edge or within 0.3 eV of it, so in a larger cell the band may take its electrons.", "At charge 0, r²SCAN's search found a way under 0.2 eV high on which it gives electrons to the conduction band.", "At charge 0, the first starts gave no form, so further ones moved metals or an O by 1 to 3 Å, and how fast this one arises is unknown.", "At charge 0, a start in which the vacancy went to another site lay 1.2 eV lower in the search."], "note_on_the_runs": "A run of rough relaxations has up to four, with the time of all and the steps of the longest.", "run_times": ["rough r²SCAN relaxations of a search, in our DFT code, 16 runs (173 to 174 atoms): 41 to 472 s each on 8 vCPUs (AMD EPYC, Intel Xeon).", "relaxations with a learned potential, and not DFT, 2 runs (173 atoms): 3 to 9 s each on one shared H100.", "rough r²SCAN relaxations of a search, in our DFT code, 33 runs (173 to 174 atoms): 141 to 3,116 s each on 4 vCPUs (AMD EPYC, Intel Xeon).", "r²SCAN relaxation and single point, in our DFT code, 4 runs (173 to 174 atoms): 224 to 813 s each on 8 vCPUs (AMD EPYC, Intel Xeon).", "single points in HSE06, DD-PBE0, HISS, with the search for lower states, in our DFT code, 4 runs (173 to 174 atoms): 45 to 211 s each on one H100.", "HSE06 relaxation and single point, in our DFT code, 4 runs (173 to 174 atoms): 23 to 83 s each on one H100.", "the molecule O₂ in each method, in our DFT code (2 atoms): 76 s on one H200.", "r²SCAN force constants by finite differences, in our DFT code (174 atoms): 215 s on 8 vCPUs (AMD EPYC).", "single points in r²SCAN, HSE06, DD-PBE0, HISS, with the search for lower states, in our DFT code (174 atoms): 137 s on one H100.", "single points in HSE06, with the search for lower states, in our DFT code (174 atoms): 40 s on one H100."]}